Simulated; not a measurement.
{"formula": "Sc6Ni13Ga4", "space_group": "Im-3m", "property": "relaxed structure and formation energy", "method": {"name": "r²SCAN", "program": "dft", "known_error": "On alloys and other crystals with few anions or none in our tests, it missed measured formation enthalpies by 0.05 eV per atom and volumes by 1.5% on average. Its competing phases and elements may have used any of our builds. Put on one zero, their energies agreed within 0.13 meV per atom in nine of ten, but about one magnetic run in fifty ended in another state."}, "notes": ["A learned potential took the relaxation's first steps, and DFT finished it. No distortion of lower symmetry was looked for, except any that an order of spins or orbitals brings, so the crystal may be unstable against one.", "The hull is built from a list of measured and predicted phases of these elements, in the same method. Most of those were relaxed by a learned potential and then loosely by DFT, which in a few left the potential's cell as it was.", "In our tests the cohesive energies of 22 transition metals missed by 0.4 eV per atom on average, and a compound carries its elements' errors in proportion.", "The states at the Fermi level are averaged over about 0.1 eV.", "A label such as Ni1 counts that element's sites, in the structure's order.", "The formation energy is relative to hcp Sc (ferromagnetic in r²SCAN, unlike the real metal; the moments lower that metal by about 40 meV per Sc atom), ferromagnetic fcc Ni and α-Ga.", "Our list of phases has no other structure of this formula, so none was compared."], "structure": {"cell": {"a": 8.597}, "sites": [["Sc", "12e", 0.2958, 0, 0], ["Ni", "2a", 0, 0, 0], ["Ni", "24h", 0, 0.3394, 0.3394], ["Ga", "8c", 0.25, 0.25, 0.25]], "relaxed_in": "r²SCAN", "before_relaxation": {"source": "a guess, made by putting other elements into another crystal's structure, and relaxing or resizing it with learned potentials", "space_group": "Im-3m", "cell": {"a": 8.612}, "sites": [["Sc", "12e", 0.2969, 0, 0], ["Ni", "2a", 0, 0, 0], ["Ni", "24h", 0, 0.3388, 0.3388], ["Ga", "8c", 0.25, 0.25, 0.25]]}}, "values": {"formation_energy_eV_per_atom": -0.562, "energy_above_hull_meV_per_atom": 0, "cohesive_energy_eV_per_atom": 4.74, "band_gap_eV": 0.0, "states_at_fermi_level_per_eV_per_atom": 0.46, "unenhanced_sommerfeld_coefficient_mJ_per_K2_per_mol_of_atoms": 1.08, "density_g_per_cm3": 6.86, "volume_Å3_per_atom": 13.81, "magnetic_order": "none", "dimensions_of_bonding": 3, "is_polar": false, "nearest_neighbours_Å": {"Ni–Ga": 2.41, "Sc–Ni": 2.54}, "neighbours": {"Sc": "9 Ni (1 at 2.54, 4 at 2.63 and 4 at 2.94 Å) and 4 Ga at 3.06 Å", "Ni1": "6 Sc at 2.54 Å [octahedron]", "Ni2": "2 Ga at 2.41 Å, 6 Ni (4 at 2.49 and 2 at 2.76 Å) and 4 Sc (2 at 2.63 and 2 at 2.94 Å)", "Ga": "6 Ni at 2.41 Å and 6 Sc at 3.06 Å [icosahedron]"}, "shortest_distances_of_other_pairs_Å": {"Sc–Sc": 3.51}, "lowest_mixture_of_other_formulas": [{"formula": "Sc3Ni6Ga2", "space_group": "Im-3m", "share_of_atoms": 0.538, "formation_energy_eV_per_atom": -0.573, "structure_is_by_analogy": true}, {"formula": "Sc6Ni16Ga7", "space_group": "Fm-3m", "share_of_atoms": 0.315, "formation_energy_eV_per_atom": -0.554, "structure_is_by_analogy": true}, {"formula": "ScNi2", "space_group": "Fd-3m", "share_of_atoms": 0.147, "formation_energy_eV_per_atom": -0.488, "structure_is_from": "the Materials Project"}], "energy_above_that_mixture_meV_per_atom": -7}, "notes_on_the_results": {"notes": ["The relaxed crystal is itself among the listed phases, one built by analogy with a form of Y₆Pt₁₃Ga₄.", "No lower state came from starting with parallel spins."]}, "run_times": {"relaxation_and_ground_state": ["The learned potential PET-OMat, first guess at the structure, which DFT may not use (23 atoms): 11 s on 4 vCPUs (AMD EPYC).", "r²SCAN single point, 5 runs (23 atoms): from 15 s (3×3×3 k-mesh, spin-polarised) to 35 s (7×7×7 k-mesh) on 4 vCPUs (Intel Xeon), summing to 2.0 min.", "r²SCAN relaxation (23 atoms, 5×5×5 k-mesh, 4 steps): 12 s on 16 vCPUs (Intel Xeon).", "r²SCAN single point with band energies (23 atoms, 6×6×6 k-mesh, bands at 47 k-points): 18 s on 16 vCPUs (Intel Xeon).", "Together these used 17 vCPU-minutes."]}}